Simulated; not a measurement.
{"formula": "Cs2Se", "space_group": "Fdd2", "property": "Bader charges", "method": {"name": "r²SCAN+rVV10, with Bader's analysis of the density", "program": "our DFT code", "known_error": "In our tests on over 100 crystals, our DFT code's and VASP's mean charges of an element differed by 0.01 e in the median, and by about 0.3 e at most, in perchlorates, where our DFT code's match a calculation with all the electrons."}, "notes": ["A Bader charge is not an oxidation state: in a salt it's usually smaller, and in an alloy it also counts how the atoms share the space.", "Our own script averages the atoms' charges, and gives any maximum of the density on a bond between two like atoms of a non-metal or metalloid to those atoms.", "The remaining notes are on the crystal's structure and ground state.", "A real form can lie above another if it is made at high pressure or temperature. DFT can also misrank two forms, as r²SCAN puts rutile above anatase, and hcp Co above bcc.", "The gap in r²SCAN+rVV10 is typically 20 to 30% too narrow, by our tests."], "caution": "The crystal's structure or ground state is in some doubt; see the notes after the results.", "values": {"mean_charges_e": {"Cs": 0.74, "Se": -1.47}, "mean_basin_volumes_Å3": {"Cs": 40.7, "Se": 53.5}}, "structure": {"cell": {"a": 10.823, "b": 18.83, "c": 5.422}, "sites": [["Cs", "16b", 0.0689, 0.1847, 0], ["Se", "8a", 0, 0, 0.2374]], "relaxed_in": "r²SCAN+rVV10", "starting_structure": "a calculated one from the Materials Project"}, "ground_state": {"method": "r²SCAN+rVV10", "program": "our DFT code", "energy_above_hull_meV_per_atom": 78, "magnetic_order": "none"}, "notes_on_the_results": {"notes": ["The basins leave out 2% of the cell, where the density is under 0.001 electrons per bohr³.", "The remaining notes are on the crystal's structure and ground state.", "The crystal lies 78 meV per atom above another structure of this formula, one from the Materials Project in space group Pnma."]}, "run_times": {"this_property": ["Our DFT code, r²SCAN+rVV10 single point with Bader charges (6 atoms, 160 k-points): 28 s on 4 vCPUs (AMD EPYC)."]}}